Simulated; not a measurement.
{"formula": "MoBr3", "space_group": "P6_3/mcm", "property": "an error bar on a formation energy", "method": {"name": "BEEF-vdW's ensemble, starting from the crystal as relaxed in r²SCAN+U+rVV10 (U = 2.7 eV on Mo)", "program": "VASP 6.6.1", "settings": {"compare": "elements"}, "run_in": "BEEF-vdW", "as_run": ["Energies in BEEF-vdW, by VASP. Each spread is one standard deviation over its ensemble of functionals, with the structures and densities held.", "The crystal was relaxed again in BEEF-vdW, from its ground state's magnetic order, and its volume grew by 10.7%."], "by_quantity": ["formation energy: BEEF-vdW, with its ensemble's spread"], "in_general": "The crystal, its elements and competing phases are relaxed in BEEF-vdW, which has an ensemble of variants (Wellendorff et al., 2012). All variants are GGAs with the same dispersion, so their spread misses shared errors. Of our 124 nonmagnetic compounds, 65% had a measured enthalpy within one spread. BEEF-vdW's formation enthalpies averaged 0.18 eV per atom too shallow for insulators, 0.12 for carbides, nitrides and borides, and about right for intermetallics. VASP gives the energies, their parts, forces and stresses, and ASE makes the ensemble's members from the parts. Our own scripts step the structures to their minima, take differences between phases, and work out the members' spread and shares."}, "notes": ["Energies in BEEF-vdW, by VASP. Each spread is one standard deviation over its ensemble of functionals, with the structures and densities held.", "It wasn't set against any competing phase.", "BEEF-vdW is run without the Hubbard U that the ground state had on Mo, so a partly filled shell's gap may shrink or close.", "All the ensemble's functionals are GGAs, so its spread leaves out what a U or exact exchange would do to d or f electrons with moments. Our 124 test compounds had no moments."], "caution": "Some of these results are doubtful; see the notes after them.", "structure": {"cell": {"a": 6.558, "c": 6.422}, "sites": [["Mo", "2b", 0, 0, 0], ["Br", "6g", 0.3158, 0, 0.25]], "relaxed_in": "r²SCAN+U+rVV10 (U = 2.7 eV on Mo)", "starting_structure": "a measured one from the Crystallography Open Database"}, "values": {"formation_energy_in_BEEF-vdW_in_eV_per_atom": "-0.604 (relaxed again to an a axis 7% longer than its ground state's)", "spread_of_the_formation_energy_over_BEEF-vdW's_ensemble_in_eV_per_atom": "0.107 (relaxed again to an a axis 7% longer than its ground state's)"}, "notes_on_the_results": {"notes": ["The crystal was relaxed again in BEEF-vdW, from its ground state's magnetic order, and its volume grew by 10.7%.", "Formation energy: −0.604 eV per atom, with a spread of 0.107, from bcc Mo (space group Im-3m) and solid Br₂ (space group Cmce).", "In BEEF-vdW the crystal relaxed again to an a axis 7% longer than its ground state's. So a difference from a value for the ground state's structure may be partly the structure's."], "on_the_method": {"uncertainty_of_the_calculation": {"formation energy": "0.11 eV per atom"}}}, "run_times": {"this_calculation": ["VASP, BEEF-vdW single point (16 atoms, 18 k-points, spin-polarised, light settings): 93 s on 32 vCPUs (AMD EPYC).", "The learned potential PET-OMat, finite-difference Hessian to precondition DFT's relaxation, 3 runs (16 atoms): 7 to 10 s each on 4 vCPUs (Intel Xeon), summing to 25 s.", "VASP, BEEF-vdW relaxation, 3 runs (16 atoms, spin-polarised): from 5.2 min (12 k-points, 3 steps) to 15 min (18 k-points, 6 steps) on 32 vCPUs (AMD EPYC), summing to 26 min.", "VASP, BEEF-vdW single point with its error ensemble (16 atoms, 48 k-points, spin-polarised): 3.9 min on 32 vCPUs (AMD EPYC).", "VASP, BEEF-vdW single point with its error ensemble, 2 runs: 14 s (1 atom, 19×19×19 k-mesh) and 30 s (4 atoms, 144 k-points) on 16 vCPUs (AMD EPYC).", "Together these used 17 vCPU-hours."]}}